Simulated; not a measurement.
{"formula": "Co3NiRh4", "space_group": "I4/mmm", "property": "orbital make-up of the electronic states", "method": {"name": "r²SCAN, with Löwdin's projections of the states", "program": "our DFT code", "known_error": "In our tests on 61 crystals, our DFT code and VASP agreed within 0.05 eV on a centre and 1 point on a share nine times in ten, but another choice of orbitals often changes a share by 10 to 60% of itself, and typically moves a centre by 0.1 eV, or by 0.3 for an early metal's d and 0.7 for a metal's p."}, "notes": ["Our DFT code projects the states on free atoms' orbitals, made orthogonal by Löwdin's method, and our own script averages over energy, so counts and shares are approximate.", "A shell's centre is the mean energy of the middle 80% of its filled states, over all its element's atoms, and its marks are the means around their 10% and 90% points. Its count includes its share of the bonds, so a formally empty shell has one too.", "Energies are from the Fermi level, and states are counted down to −12 eV. A shell may have gaps between its marks, so its centre is a mean and needn't be a level. Weight in a distant band can pull a mark far out, and the centre too.", "Densities of states are of both spins, and are converged to about 5%, except beside narrow peaks and in dips. Those at the Fermi level are averaged over about 0.1 eV, so beside a steep edge they take in its tail.", "The rest of the states lies in shells that aren't named, such as most elements' outer s, or in no orbital, as between the atoms. Most metals' empty p shells aren't projected on, so their neighbours' counts and shares take in part of that weight.", "The remaining notes are on the crystal's structure and ground state.", "r²SCAN puts the magnetic metals Cr, Fe and Co too low in energy beside many of their compounds, so one that has been made can seem unstable, most of all where that element is among its competing phases.", "r²SCAN can give a metal moments that are too large, or that the real one lacks, and can choose the wrong order."], "caution": "The crystal's structure or ground state is in some doubt; see the notes after the results.", "structure": {"cell": {"a": 3.8, "c": 14.034}, "sites": [["Co", "2a", 0, 0, 0], ["Co", "4e", 0, 0, 0.2503], ["Ni", "2b", 0, 0, 0.5], ["Rh", "8g", 0, 0.5, 0.1244]], "relaxed_in": "r²SCAN", "starting_structure": "a calculated one from the Alexandria database"}, "values": {"filled_shells": {"Co 3d": {"electrons_per_atom": 7.6, "centre_eV": -3.01, "lower_mark_eV": -5.1, "upper_mark_eV": -0.8}, "Ni 3d": {"electrons_per_atom": 8.7, "centre_eV": -2.08, "lower_mark_eV": -4.2, "upper_mark_eV": -0.6}, "Rh 4d": {"electrons_per_atom": 8.3, "centre_eV": -2.94, "lower_mark_eV": -5.3, "upper_mark_eV": -0.7}}, "states_at_the_fermi_level_per_eV_per_atom": 0.86, "mean_states_per_eV_per_atom_in_ranges_from_the_fermi_level": {"−1.5 to 0 eV": 1.41, "−0.3 to 0 eV": 0.89, "0 to 0.3 eV": 0.85, "0 to 1.5 eV": 1.04}, "shares_at_the_fermi_level_percent": {"Rh 4d": 41, "Co 3d": 37, "Ni 3d": 11, "the rest": 11}, "states_at_the_fermi_level_per_eV_per_atom_of_its_element": {"Co 3d": 0.85, "Ni 3d": 0.74, "Rh 4d": 0.71}}, "ground_state": {"method": "r²SCAN", "program": "our DFT code", "energy_above_hull_meV_per_atom": 36, "magnetic_order": "ferromagnetic"}, "notes_on_the_results": {"notes": ["Within 1.5 eV of the Fermi level the density of states, per eV and atom and averaged over about 0.1 eV, is highest (1.85) at −0.65 eV. Within 1.5 eV of the Fermi level it is lowest (0.61) at the upper end of that range.", "The remaining notes are on the crystal's structure and ground state.", "The ground state leaves out spin–orbit coupling, which is strong on Rh, and can change or remove the moments, and with them the order and any gap."]}, "run_times": {"this_property": ["Our DFT code, r²SCAN single point with density of states (8 atoms, 10×10×10 k-mesh, 18×18×18 k-mesh for the density of states, spin-polarised): 37 s on 16 vCPUs (AMD EPYC)."]}}